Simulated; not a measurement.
{"formula": "Rb2BaNp2O7", "space_group": "I4/mmm", "property": "altermagnetism and spin splitting", "method": {"name": "r²SCAN+U (U = 1 eV on Np)", "program": "dft", "known_error": "Its classing of a given order agreed with a second analysis for all 137 antiferromagnets in our tests, so it is as sure as the calculated order and structure."}, "notes": ["In the calculated order, spins are opposed in all of the Np–Np pairs at 4.31 Å and in none at 4.39 Å. The real crystal's pattern can be another.", "The values leave out spin–orbit coupling.", "The remaining notes are on the crystal's structure and ground state.", "The moments on neptunium are the spins alone, without the orbital moment, which opposes the spin and is usually as large or larger. The real moments on neptunium, and their order, may be quite different, or they may vanish.", "With spin–orbit coupling a gap in r²SCAN+U is usually too narrow, so it needn't be nearer the real one than the gap without.", "r²SCAN+U can choose the wrong magnetic order, or give one to a crystal that really has none."], "caution": "Some of these results are doubtful; see the notes after them.", "values": {"is_altermagnet": false, "largest_spin_moment_within_a_sphere_μB": 1.73, "best_other_order_less_best_altermagnet_meV_per_magnetic_atom": -0.2}, "structure": {"cell": {"a": 4.392, "c": 22.499}, "sites": [["Rb", "4e", 0, 0, 0.1904], ["Ba", "2a", 0, 0, 0], ["Np", "4e", 0, 0, 0.4042], ["O", "2b", 0, 0, 0.5], ["O", "4e", 0, 0, 0.3173], ["O", "8g", 0, 0.5, 0.0869]], "relaxed_in": "r²SCAN+U (U = 1 eV on Np)", "starting_structure": "a calculated one from the Alexandria database"}, "ground_state": {"method": "r²SCAN+U", "program": "dft", "energy_above_hull_meV_per_atom": 12, "magnetic_order": "antiferromagnetic"}, "notes_on_the_results": {"notes": ["It isn't an altermagnet, since a translation takes one spin's atoms to the other's, which makes the two spins' bands the same at every k-point. Of the orders that were searched, the best altermagnet lies within 0.5 meV per Np of it, which is too close to rank. That compares the best order of each sort on the structure and k-points of the search's rougher runs, and so leaves out what each gains by relaxing. The two oppose about the same shares of the near pairs of spins, so a list of orders by those shares may show them as one.", "The remaining notes are on the crystal's structure and ground state.", "An order of the f orbitals strains the crystal by up to 0.2% and shifts atoms by up to 0.05 Å, which is averaged out in the structure that is given."]}}